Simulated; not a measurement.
{"formula": "Ag3IrF7", "space_group": "Cm", "property": "a calculation that gave no result", "of": {"calculation": "magnetocrystalline anisotropy", "settings": {"functional": "r2SCAN", "self-consistent": false}}, "method": {"name": "magnetocrystalline anisotropy, for the crystal as relaxed in r²SCAN", "program": "dft"}, "notes": ["The remaining notes are on the crystal's structure and ground state.", "The ground state's two gaps alone don't show whether spin–orbit coupling has inverted the bands.", "The magnetic orders were compared without spin–orbit coupling, which is strong on Ir, and can change which is lowest.", "r²SCAN can choose the wrong magnetic order, or give one to a crystal that really has none."], "caution": "The crystal's structure or ground state is in some doubt; see the notes after the results.", "structure": {"cell": {"a": 8.263, "b": 7.497, "c": 5.935, "beta": 119.94}, "sites": [["Ag", "2a", 0, 0, 0], ["Ag", "4b", 0.0219, 0.2313, 0.4138], ["Ir", "2a", 0.5185, 0, 0.9295], ["F", "2a", 0.0332, 0, 0.6497], ["F", "2a", 0.3961, 0, 0.1457], ["F", "2a", 0.6548, 0, 0.7325], ["F", "4b", 0.1757, 0.3124, 0.1609], ["F", "4b", 0.3649, 0.1863, 0.7011]], "relaxed_in": "r²SCAN", "starting_structure": "a calculated one from the Alexandria database"}, "ground_state": {"method": "r²SCAN", "program": "dft", "energy_above_hull_meV_per_atom": 17, "magnetic_order": "ferromagnetic", "kind_of_order_is_decided_in_this_method": false}, "notes_on_the_results": {"notes": ["The anisotropy is not settled, since second variation couldn't be solved, and self-consistent runs alone aren't made for an order of so low a symmetry. The finest k-mesh has 100 points, with a smearing of 0.05 eV.", "The remaining notes are on the crystal's structure and ground state.", "The magnetic order is undecided, since the lowest states are too close to rank with confidence.", "The gap depends on the order: in r²SCAN and on the same k-points, another state, with opposed spins and no net moment, has a gap that is 0.10 eV wider.", "Without a U, the gap in r²SCAN of a compound with moments on an open d shell can be several times too narrow.", "Spin–orbit coupling takes the ground state's largest spin moment from 0.47 to 0.31 μB."]}, "run_times": {"this_calculation": ["r²SCAN single point with force-theorem magnetic anisotropy, stopped by an error (11 atoms, 100 k-points, spin-polarised): 91 s on 16 vCPUs (AMD EPYC).", "r²SCAN single point (11 atoms, 100 k-points, spin-polarised): 82 s on 4 vCPUs (AMD EPYC).", "pymatgen, Ewald sums of magnetic dipoles: 1 s on 4 vCPUs (AMD EPYC).", "Together these used 30 vCPU-minutes."]}}